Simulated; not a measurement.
{"formula": "Li2NiMn2O6", "space_group": "Cmce", "property": "lattice thermal conductivity", "of": {"temperature_K": 300}, "method": {"name": "harmonic phonons by finite displacements in r²SCAN+U", "program": "Our DFT code for the forces and phonopy 4.13 for the interpolation, with our own scripts for the force constants and sums", "known_error": "In our tests of r²SCAN, 11 of 136 crystals with a measured structure had an imaginary mode, and in 7 crystals whose lowest mode was at 20i to 73i cm⁻¹, VASP's lay within 9 cm⁻¹ of it."}, "notes": ["Wavevectors q are in the reciprocal axes of the conventional cell.", "The remaining notes are on the crystal's structure and ground state.", "In our tests on oxides, the gap in r²SCAN with a U missed measured ones by 0.5 eV on average, and was about as often too wide as too narrow.", "r²SCAN+U can choose the wrong magnetic order, or give one to a crystal that really has none."], "caution": "The crystal's structure or ground state is in some doubt; see the notes after the results.", "values": {"conductivity_W_per_m_K": null}, "structure": {"cell": {"a": 8.635, "b": 4.976, "c": 10.087}, "sites": [["Li", "8e", 0.25, 0.0802, 0.25], ["Ni", "4a", 0, 0, 0], ["Mn", "8d", 0.3372, 0, 0], ["O", "8f", 0, 0.1483, 0.5992], ["O", "16g", 0.1812, 0.1778, 0.8951]], "relaxed_in": "r²SCAN+U (U = 2.4 eV on Ni and 1.7 eV on Mn)", "starting_structure": "a measured one from the Crystallography Open Database"}, "ground_state": {"method": "r²SCAN+U", "program": "our DFT code", "energy_above_hull_meV_per_atom": 85, "magnetic_order": "antiferromagnetic", "kind_of_order_is_decided_in_this_method": false}, "notes_on_the_results": {"notes": ["No conductivity was calculated, since the Boltzmann equation needs every phonon to be real.", "There are imaginary modes at 6 of the 6 wavevectors that were calculated. The lowest calculated mode is 147i cm⁻¹ at the zone-boundary point q = (1, 0, 0). It has 97% of its kinetic energy on Li, and moves the atoms mostly along a. Li moves furthest. So the crystal would distort at 0 K, unless zero-point motion prevents it. Heat can make such a structure stable, which harmonic phonons can't show.", "The remaining notes are on the crystal's structure and ground state.", "The magnetic order is undecided, since the lowest states are too close to rank with confidence.", "The gap depends on the order: in r²SCAN+U and on the same k-points, another state, with a net moment of 4.0 μB per formula unit, has a gap that is 0.07 eV narrower."]}, "run_times": {"this_property": ["Our DFT code, r²SCAN+U single point, 88 runs (spin-polarised): from 20 s (22 atoms, 128 k-points) to 90 s (44 atoms, 64 k-points) on 16 vCPUs (AMD EPYC), summing to 94 min.", "Our DFT code, PBEsol+U single point (22 atoms, 48 k-points, spin-polarised): 18 s on 4 vCPUs (AMD EPYC).", "Our DFT code, PBEsol+U single point (22 atoms, 192 k-points, spin-polarised): 14 s on 16 vCPUs (AMD EPYC).", "Our DFT code, PBEsol+U relaxation (22 atoms, 48 k-points, spin-polarised, 5 steps): 12 s on 16 vCPUs (AMD EPYC).", "Our DFT code, PBEsol+U single point with band energies, 2 runs (22 atoms, 192 k-points, spin-polarised): 18 s (bands at 46 k-points) and 23 s (bands at 76 k-points) on 16 vCPUs (AMD EPYC).", "Our DFT code, PBEsol+U DFPT permittivity and Born charges with their ground state (22 atoms, 80 k-points, further k-points of its own for the field's response, spin-polarised): 60 s on 16 vCPUs (AMD EPYC).", "phonopy, phonon spectrum and thermal properties from given force constants (22 atoms): 8 s on 4 vCPUs (AMD EPYC).", "phonopy, phonon density of states from given force constants (22 atoms): 4 s on 4 vCPUs (AMD EPYC).", "Together these used 26 vCPU-hours."]}}